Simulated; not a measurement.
{"formula": "CaBr2", "space_group": "Pnnm", "property": "relaxed structure and ground state", "method": {"name": "rev-vdW-DF2", "program": "VASP 6.6.1", "in_general": "The crystal is relaxed with density functional theory in VASP, a plane-wave PAW code, using rev-vdW-DF2, a nonlocal van der Waals functional, with spin. DFT starts from a learned potential's guess (PET-MAD or PET-OMat) where that lies near the starting structure, and from the starting structure too where the guess goes far. A few collinear magnetic orders are tried wherever a moment survives, and the relaxation keeps the starting symmetry unless such an order lowers it. All this is at 0 K, for perfectly ordered crystals, without zero-point energy, spin–orbit coupling or a Hubbard U. VASP gives the energies, forces and stresses, and our own optimiser moves the atoms and the cell, with the stress corrected for the finite cutoff."}, "values": {"volume_Å3_per_atom": 32.21, "density_g_per_cm3": 3.43, "formation_energy_eV_per_atom": -2.093, "band_gap_eV": 4.47, "least_direct_gap_eV": 4.47, "magnetic_order": "none"}, "structure": {"cell": {"a": 6.505, "b": 6.909, "c": 4.3}, "sites": [["Ca", "2a", 0, 0, 0], ["Br", "4g", 0.2555, 0.3438, 0]], "relaxed_in": "rev-vdW-DF2", "starting_structure": "a measured one from the Crystallography Open Database", "before_relaxation": {"space_group": "Pnnm", "cell": {"a": 6.584, "b": 6.871, "c": 4.342}, "sites": [["Ca", "2a", 0, 0, 0], ["Br", "4g", 0.275, 0.325, 0]]}}, "measured": ["Measured at an unlisted temperature: a = 6.584 Å, b = 6.871 Å and c = 4.342 Å (Brackett et al., Journal of Inorganic and Nuclear Chemistry 25, 1295, 1963; COD 4031227). The relaxed volume is 1.6% smaller. In the measured cell, the relaxed fractional coordinates put every atom within 0.19 Å of its measured place."], "notes_on_the_results": {"notes": ["Relaxed CaBr₂: space group Pnnm, 6 atoms in the primitive cell, 32.21 Å³ per atom, 3.43 g/cm³", "Neighbours: Ca has 6 Br (4 at 2.88 and 2 at 2.90 Å) [CaBr₆ octahedron, angles 84 to 96°]. Br has 3 Ca (2 at 2.88 and 1 at 2.90 Å).", "Formation energy: −2.093 eV per atom, from fcc Ca (space group Fm-3m) and solid Br₂ (space group Cmce).", "Magnetism: no moments survive from a start with parallel spins.", "Band gap (rev-vdW-DF2): 4.47 eV, direct, at Γ."]}, "run_times": {"this_calculation": ["VASP, rev-vdW-DF2 single point, 2 runs (6 atoms): 29 s (24 k-points, spin-polarised, light settings) and 62 s (120 k-points) on 16 vCPUs (AMD EPYC).", "The learned potential PET-OMat, finite-difference Hessian to precondition DFT's relaxation (6 atoms): 9 s on 4 vCPUs (AMD EPYC).", "VASP, rev-vdW-DF2 relaxation (6 atoms, 24 k-points, 4 steps): 70 s on 16 vCPUs (AMD EPYC).", "VASP, rev-vdW-DF2 single point with band energies (6 atoms, 48 k-points, bands at 91 k-points): 67 s on 16 vCPUs (AMD EPYC).", "Together these used 61 vCPU-minutes."]}}